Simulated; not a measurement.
{"formula": "Gd2OsIrP2O2", "space_group": "P-4m2", "property": "optical response and colour of a metal", "method": {"name": "r²SCAN", "program": "dft", "known_error": "In our tests on 21 metals, its reflectance near 633 nm missed the measured one by 4 percentage points in the median, but by 19 to 28 in copper, TiN and AuAl₂, and in an earlier test by 38 in VN."}, "notes": ["The spectrum is that of independent particles, without local fields or spin–orbit coupling. The free electrons' damping isn't calculated, but taken as 0.1 eV. The transitions between bands are smeared by 0.1 eV, and their lifetimes, which would smooth peaks and dips, are left out.", "A reflectance is a flat surface's at normal incidence, and the colour is that of its mirror reflection in daylight. They and ε are means over polarisations. The film is free-standing and has that mean ε, and the sunlight is AM1.5G. The sphere is far smaller than the wavelength, and a value for a range is a mean over photon energy.", "These are the figures of the magnetic order that is given, and can change much with that order. The plasma energy and colour can be far off if the moments are false. r²SCAN misplaces the f levels of Gd, so the transitions from or to them are unreliable.", "The lowest plasmon is taken as the first energy at which ε₁ rises through zero with an ε₂ under 2, or under 5 if that zero is sharp. The strongest peak of energy loss can lie far higher.", "The remaining notes are on the crystal's structure and ground state.", "r²SCAN can choose the wrong magnetic order in a metal."], "values": {"unscreened_plasma_energy_of_free_electrons_eV": 2.97, "least_unscreened_plasma_energy_over_polarisations_eV": 0.55, "polarisation_of_plasmon_and_onset": "across c", "lowest_plasmon_eV": 0.91, "interband_onset_eV": null, "width_of_clear_window_above_plasmon_eV": 0.16, "reflectance_percent": {"450 nm": 40, "550 nm": 45, "633 nm": 41, "650 nm": 40}, "permittivity_at_633_nm": {"ε1": 16, "ε2": 9.3}, "interband_ε2": {"0.5 eV": 0.0, "0.75 eV": 0.0, "1 eV": 0.24, "1.25 eV": 2.0, "1.5 eV": 2.6, "2 eV": 10, "3 eV": 8.4, "5 eV": 5.1}, "colour_CIELAB": {"L*": 72, "a*": -3, "b*": 5, "C*": 6}, "sunlight_absorbed_by_an_opaque_piece_percent": 62, "daylight_through_a_10_nm_film_percent": 29, "width_of_hyperbolic_range_eV": 0.56, "absorption_of_a_small_sphere_in_water_um2_per_um3": {"400 to 700 nm": 12, "700 to 1350 nm": 2.1}, "mean_interband_ε2_from_800_to_2500_nm": 0.96}, "structure": {"cell": {"a": 3.98, "c": 8.079}, "sites": [["Gd", "2g", 0, 0.5, 0.3622], ["Os", "1a", 0, 0, 0], ["Ir", "1b", 0.5, 0.5, 0], ["P", "2g", 0, 0.5, 0.8481], ["O", "1c", 0.5, 0.5, 0.5], ["O", "1d", 0, 0, 0.5]], "relaxed_in": "r²SCAN", "starting_structure": "a calculated one from the Open Quantum Materials Database"}, "ground_state": {"method": "r²SCAN", "program": "dft", "energy_above_hull_meV_per_atom": 0, "magnetic_order": "antiferromagnetic"}, "notes_on_the_results": {"notes": ["The free electrons' plasma energy is 2.97 eV (3.6 across c and 0.5 along c). The plasmon is given for light polarised across c, where the crystal conducts best. With the transitions between bands, the lowest plasmon lies at 0.91 eV, where that polarisation's ε₁ rises through zero and ε₂, with the free electrons' part, is 1.8. By axis, the lowest plasmons are: 0.91 eV across c and none under 8 eV (a zero at 0.14 eV is too damped) along c.", "Up to 8 eV, the mean ε₂ of the transitions between bands has local peaks of 16 at 2.2 eV, 9.3 at 3.8 eV and 7.2 at 5.6 eV. For light polarised across c, the ε₂ of the transitions between bands is already over 1 at 0.3 eV, the lowest energy that is looked at, so no onset is given. But it falls under 1 higher up. Counting only energies below 5 eV, it stays there longest from 0.33 eV, and that stretch ends at 1.06 eV. It stays under 1 from the plasmon up to 1.06 eV, which is a clear window of 0.16 eV.", "At 633 nm, depending on the polarisation, it reflects 41% across c and 39% along c, a contrast of 3 points by the unrounded values.", "Between 0.5 and 5 eV, a small sphere of it in water absorbs with its most prominent peak at 0.84 eV, where its cross-section for each volume is 27 μm² per μm³ and ε is −3.2 + 2.2i for the polarisation that absorbs most. The sphere's plasmon needs ε₁ near −3.5 and a small ε₂.", "From 0.3 eV, the lowest energy that is looked at, to 0.86 eV the crystal is hyperbolic: ε₁ is negative for one polarisation and positive for another, and in both larger in size than ε₂. The loss matters least at 0.54 eV, where ε is −30 + 8.0i across c and 8.9 + 0.19i along c. Its upper end is set by the negative ε₁, and just beyond it ε is −1.7 + 2.0i across c."]}, "run_times": {"this_property": ["r²SCAN single point with independent-particle optics (8 atoms, 648 k-points, 324-point k-mesh for the optics, 120 bands, k·p interpolation between the k-points, spin-polarised): 71 s on 16 vCPUs (Intel Xeon)."]}}